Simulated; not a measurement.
{"formula": "Si", "space_group": "Fd-3m", "property": "point defect", "of": {"defect": "interstitial Ag"}, "method": {"name": "r²SCAN supercell at one k-point, searched from several starting structures in PBEsol, corrected for its size, and set against HSE06's band edges, with the energies of the states that are stable or nearly so from a larger supercell of 128 atoms", "program": "VASP 6.6.1, with our DFT code for the band edges and the permittivity, and pydefect 0.10.1 for the correction", "known_error": "Twenty-nine levels of Ti to Cu, nearly all in tetrahedral semiconductors, were 0.2 eV from measured ones on average, but both in gaps of over 3.5 eV were 0.8 too high; formation energies were 0.5 eV off for Schottky and Frenkel pairs, nearly all in halides, and a like calculation of neutral oxygen vacancies was 0.8 eV off; those tests had no larger supercell and no 4d or 5d guest."}, "notes": ["Charges from +3 to −1 were calculated, in a supercell of 54 atoms whose images lie 11.5 Å apart. There, at one mean-value k-point, away from Γ, VASP relaxed nine defect structures with PBEsol, and then, with r²SCAN, the best at each charge that the defect held. A relaxation stops, often at its first step in the second functional, once it is predicted to gain under 4 meV more in the first or 8 meV in the second, and that gain is counted. One that runs out of steps may have up to 50 meV left. The size correction (after Kumagai and Oba) uses a static permittivity of 11.7.", "Where Ag has a partly filled d or f shell, its levels are less sure, since r²SCAN misplaces such a shell.", "Only its likeliest places were calculated, so a lower one may have been missed. Only the nearest neighbours are listed, so longer bonds may be left out."], "caution": "Some of these results are doubtful; see the notes after them.", "values": {"host_band_gap_eV": 1.15, "stable_charges": [1, 0], "transition_levels": [{"charges": "+1/0", "above_valence_band_eV": 1.12, "below_conduction_band_eV": 0.03, "kind": "shallow donor"}], "formation_energy_with_fermi_level_at_valence_band_top_eV": {"+1": 1.85, "0": 2.97}, "formation_energy_with_fermi_level_in_mid_gap_eV": 2.42, "growth_for_these_energies": {"favours_the_defect": "most", "chemical_potentials_from_elements_at_0_K_eV": {"Ag": 0.0}, "in_equilibrium_with": ["elemental Ag"]}}, "structure": {"origin_choice": 2, "cell": {"a": 5.444}, "sites": [["Si", "8a", 0.125, 0.125, 0.125]], "relaxed_in": "r²SCAN", "starting_structure": "a measured one from the Crystallography Open Database"}, "ground_state": {"method": "r²SCAN", "program": "our DFT code", "energy_above_hull_meV_per_atom": 0, "magnetic_order": "none"}, "notes_on_the_results": {"notes": ["Aligned by the mean electrostatic potential, HSE06's valence-band top lies 0.27 eV below r²SCAN's, and its conduction-band bottom 0.09 eV above r²SCAN's, whose gap is 0.79 eV with the supercell's settings. Unless it is said below, a deep level stays put while those edges move, so its depth changes by that edge's shift.", "With r²SCAN, VASP also relaxed the states that are stable or nearly so in a larger supercell, of 128 atoms whose images lie 15.4 Å apart, and corrected them likewise. That changed their energies by −0.03 eV at +1. The results include those changes, while the structures and any other state's energy are the first cell's. Counting from the valence-band top, the first cell alone gave (+1/0) shallow, about 0.028 eV from the conduction-band bottom by a hydrogen-like model.", "The level (+1/0) is shallow: no deeper state of its electron was found by a search that began in PBEsol, and a hydrogen-like model with a calculated band mass of 0.28 free-electron masses binds it by roughly 0.028 eV.", "At a charge of +1, it has 10 Si at 2.48 to 2.80 Å.", "With the Fermi level at the valence-band top, the formation energy is 5.16 eV at a charge of −1. By these runs that charge is never stable, and in a larger cell the defect may not keep it.", "The functionals r²SCAN, HSE06 and DD-RSH-CAM agree that this defect can turn positive (a donor level), and that it is stable at a charge of +1 and 0. A level counts here however deep it is, and needn't dope the crystal. The one level that can be compared is (+1/0): r²SCAN, HSE06 and DD-RSH-CAM make it shallow by the same hydrogen-like model, and differ by 1% of the gap. These results aren't independent: each hybrid starts from r²SCAN's structures and spins and tries no other charge, and r²SCAN takes HSE06's band edges.", "Across a series of dopants between the atoms in this crystal, r²SCAN, HSE06 and DD-RSH-CAM mostly agree on the trend of the levels that all three give as values. Among 7 dopants, 17 pairs of those levels have the same charges and lie at least 5% of the gap apart in some functional, and all three put 15 of these pairs in the same order. That leaves out any level that one of them doesn't settle, on which they may agree less. On whether a dopant can turn positive, negative, both or neither anywhere in the gap, they agree for 14 of the 14 whose stable charges all three give.", "The remaining notes are on the crystal's structure and ground state.", "At its size, the gap in r²SCAN is typically 20 to 40% too narrow, by our tests, and can be under half the real one."]}, "run_times": {"this_property": ["Our DFT code, r²SCAN single point (2 atoms, 6×6×6 k-mesh): 5 s on 4 vCPUs (Intel Xeon).", "Our DFT code, HSE06 single point with band energies (2 atoms, 7×7×7 k-mesh, bands at 3 k-points): 4 s on 16 vCPUs (Intel Xeon).", "Our DFT code, r²SCAN single point with band energies (2 atoms, 432 k-points, bands at 4 k-points): 5 s on 4 vCPUs (Intel Xeon).", "Our DFT code, r²SCAN DFPT Γ-point phonons, permittivity and Born charges with their ground state (2 atoms, 7×7×7 k-mesh, 12×12×12 k-mesh for the density and further k-points of its own for the field's response): 14 s on 4 vCPUs (Intel Xeon).", "pydefect, finite-size charge corrections, 10 runs: 2 to 3 s each on 4 vCPUs (AMD EPYC), summing to 23 s.", "Its runs, timed or not, include those on the perfect crystal, and any on an element, but not those behind its hull of competing phases."]}}